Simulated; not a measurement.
{"formula": "Y12Cu6Sn", "space_group": "Im-3", "property": "orbital make-up of the electronic states", "method": {"name": "r²SCAN, with Löwdin's projections of the states", "program": "our DFT code", "known_error": "In our tests on 61 crystals, our DFT code and VASP agreed within 0.05 eV on a centre and 1 point on a share nine times in ten, but another choice of orbitals often changes a share by 10 to 60% of itself, and typically moves a centre by 0.1 eV, or by 0.3 for an early metal's d and 0.7 for a metal's p."}, "notes": ["Our DFT code projects the states on free atoms' orbitals, made orthogonal by Löwdin's method, and our own script averages over energy, so counts and shares are approximate.", "A shell's centre is the mean energy of the middle 80% of its filled states, over all its element's atoms, and its marks are the means around their 10% and 90% points. Its count includes its share of the bonds, so a formally empty shell has one too.", "Energies are from the Fermi level, and states are counted down to −12 eV, or −17 for Y 4d, Sn 5s and Sn 5p. A shell may have gaps between its marks, so its centre is a mean and needn't be a level. Weight in a distant band can pull a mark far out, and the centre too.", "Densities of states are of both spins, and are converged to about 5%, except beside narrow peaks and in dips. Those at the Fermi level are averaged over about 0.1 eV, so beside a steep edge they take in its tail.", "The rest of the states lies in shells that aren't named, such as most elements' outer s, or in no orbital, as between the atoms. Most metals' empty p shells aren't projected on, so their neighbours' counts and shares take in part of that weight.", "The d shell of Y is wide enough to take in part of the neighbours' states, so its weight in the filled states and at the Fermi level can be too high.", "These states are calculated without spin–orbit coupling, which would split Sn 5p."], "structure": {"cell": {"a": 9.891}, "sites": [["Y", "24g", 0, 0.1882, 0.3015], ["Cu", "12e", 0.1221, 0, 0.5], ["Sn", "2a", 0, 0, 0]], "relaxed_in": "r²SCAN", "starting_structure": "a calculated one from the Alexandria database"}, "values": {"filled_shells": {"Y 4d": {"electrons_per_atom": 2.1, "centre_eV": -1.6, "lower_mark_eV": -3.9, "upper_mark_eV": -0.4}, "Cu 3d": {"electrons_per_atom": 9.7, "centre_eV": -3.61, "lower_mark_eV": -4.1, "upper_mark_eV": -3.0}, "Sn 5s": {"electrons_per_atom": 1.4, "centre_eV": -7.75, "lower_mark_eV": -7.9, "upper_mark_eV": -5.9}, "Sn 5p": {"electrons_per_atom": 3.4, "centre_eV": -2.37, "lower_mark_eV": -3.6, "upper_mark_eV": -1.1}}, "states_at_the_fermi_level_per_eV_per_atom": 0.75, "mean_states_per_eV_per_atom_in_ranges_from_the_fermi_level": {"−1.5 to 0 eV": 0.74, "−0.3 to 0 eV": 0.38, "0 to 0.3 eV": 1.0, "0 to 1.5 eV": 1.11}, "shares_at_the_fermi_level_percent": {"Y 4d": 76, "Cu 3d": 4, "Sn 5p": 1, "the rest": 19}, "states_at_the_fermi_level_per_eV_per_atom_of_its_element": {"Y 4d": 0.9, "Cu 3d": 0.1, "Sn 5s": 0.013, "Sn 5p": 0.19}}, "ground_state": {"method": "r²SCAN", "program": "our DFT code", "energy_above_hull_meV_per_atom": 13, "magnetic_order": "none"}, "notes_on_the_results": {"notes": ["Within 1.5 eV of the Fermi level the density of states, per eV and atom and averaged over about 0.1 eV, is highest (1.70) at +0.65 eV. Within 1.5 eV of the Fermi level it is lowest (0.33) at −0.25 eV."]}, "run_times": {"this_property": ["Our DFT code, r²SCAN single point with density of states (19 atoms, 5×5×5 k-mesh, 10×10×10 k-mesh for the density of states): 69 s on 16 vCPUs (Intel Xeon)."]}}